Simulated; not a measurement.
{"material": "amorphous SiO₂/largely crystalline HfO₂ with an oxide layer of 50% Al and 50% Lu", "family": "dipole layers between amorphous silica and largely crystalline hafnia", "design": {"dopant": "Al", "codopant": "Lu", "share": 50}, "added_cations_1e14_per_cm2": {"Al": 3.63, "Lu": 3.63}, "method": "Learned potentials made this structure. NEP89 quenched the two films, and PET-MAD relaxed them, and then, with every mass set to 25 u, melted the middle of the stack at 5000 K, held it at 3200 K for 4.5 ps, cooled it to 1400 K in 9 ps and then to 100 K, and relaxed it. r²SCAN at 500 eV (PAW, Γ point, dipole correction) then relaxed it for up to 12 steps, towards 0.12 eV/Å. Atoms tagged 0 stayed where the potentials put them, and those tagged 2 moved as one body. The undoped stacks' and crystalline oxides' values were calculated beforehand in the DFT code, with the same PAW files. A threshold shift is the vacuum step of a blank, which is the same stack with a layer of HfO₂, less this stack's.", "check_against_measurements": "This method missed its check: for six elements, differences between mean shifts were 0.32 V off, where 0.25 was allowed and predicting no change gives 0.44. That supports a large change's direction, and not its size. The other quantities are unchecked. Measured with Al alone, in other stacks: +40 mV for each 10¹⁴/cm² (Suarez-Segovia et al., IEEE Electron Device Letters), and +0.12 V for 0.56 nm of its oxide (Zheng et al., IEEE Transactions on Electron Devices, 2022). No measured shift was compared for Lu.", "limits": "There is no silicon channel, gate metal or fixed charge, and the layer was put at the interface by hand. The potentials have no explicit long-range electrostatics. PET-MAD's energies favour large dipoles more than r²SCAN's do, so it probably exaggerates differences between layers. The slab's free faces can set its gap. The melt's height is fixed by an assumed volume for each oxide, which the added thickness mostly repeats.", "note": "This is one small glass. Its step scatters from glass to glass by 0.6 to 1.2 V, depending on the layer, so only the mean of many is a prediction. A state's shares are as the DFT code divides it among the atoms, and another division would give other shares.", "zero_of_the_shifts": "The blank only adds HfO₂ to HfO₂, which should shift nothing, yet its vacuum step lies 0.26 ± 0.05 V from that of the stack with no layer, for an unknown cause. So the zero of these shifts is unsure by about that much, and those from the blank were mostly more negative than the measured ones. This layer's mean shift is negative from the blank and positive from the stack with no layer, so the calculation doesn't show which way it moves a threshold.", "threshold_shift_of_all_cells_V": {"mean": -0.135, "standard_error": 0.084, "cells": 128, "mean_from_the_stack_with_no_layer": 0.13}, "r2SCAN": {"vacuum_step_hafnia_less_silica_eV": -1.167, "slab_gap_eV": 3.403, "highest_filled_state_shares": {"O": 0.94, "Si": 0.0, "Hf": 0.04, "Al": 0.02, "Lu": 0.0}, "lowest_empty_state_shares": {"O": 0.55, "Si": 0.44, "Hf": 0.0, "Al": 0.0, "Lu": 0.0}, "threshold_shift_V": -1.218, "largest_force_left_eV_per_angstrom": 0.06, "dopants": {"Al": {"effective_coordination_number": 4.12, "oxygen_bond_angstrom": 1.782, "share_of_its_oxygens_on_Si": 0.47, "share_of_its_oxygens_on_Hf": 0.71}, "Lu": {"effective_coordination_number": 4.89, "oxygen_bond_angstrom": 2.163, "share_of_its_oxygens_on_Si": 0.7, "share_of_its_oxygens_on_Hf": 0.55}}, "Si_O_Si_bridges": 37, "oxygens_on_one_Si": 22, "O_O_bonds": 0}, "structure_from_the_learned_potentials": {"cell_angstrom": [10.5, 10.5, 29.0], "elements": "O Si Si Si O O O Si O O O Si Si O Si O Si Si Si O Si O O Si O O O Si Si O O O O O Si O O Si O O Si O O O O Si O O Si O O O O Si O Si O O O Si Si O O Si O O O O O O O O Hf O O Hf O O O O Hf O O Hf Hf O Hf O O O Hf O Hf O O O O O Hf O Hf O O O Hf O O Hf O O Hf Hf O O Hf O O O O Hf Hf O O O O Hf O Hf O O Hf O O O Hf O O O Hf O Hf O O Hf O O Al Al Lu O O Al O O O O O Lu Lu Al O Lu O O", "tags": "11100011111001000110111001011001110001011000001100101011000001110010000121212211121221122211111221212111221211112122221122111122221211222222112111111111111111111111", "positions_angstrom": [[3.354, 5.768, 11.964], [4.101, 4.409, 11.561], [6.375, 7.393, 9.29], [1.159, 3.825, 6.099], [6.919, 7.622, 6.114], [6.469, 1.469, 6.336], [10.142, 4.113, 9.998], [9.069, 3.478, 11.084], [2.198, 8.492, 12.552], [7.883, 0.272, 11.559], [2.47, 8.085, 16.437], [8.874, 3.632, 6.424], [10.361, 4.846, 8.599], [10.2, 9.07, 13.077], [3.841, 4.795, 5.902], [1.033, 4.197, 7.685], [7.846, 0.888, 7.013], [7.348, 1.05, 10.173], [4.71, 9.962, 10.068], [4.77, 3.497, 5.503], [6.92, 5.529, 11.623], [0.919, 10.346, 10.994], [3.991, 4.48, 15.142], [8.081, 8.376, 6.998], [1.217, 0.791, 8.335], [6.71, 6.727, 12.615], [1.856, 8.238, 7.516], [3.808, 8.332, 15.58], [0.789, 10.273, 9.466], [8.982, 2.022, 6.717], [10.392, 9.069, 8.968], [1.669, 3.46, 14.463], [5.257, 8.039, 16.328], [4.716, 7.353, 19.049], [2.26, 1.358, 7.233], [3.602, 4.779, 7.502], [3.718, 9.927, 8.726], [7.486, 0.221, 13.206], [2.317, 4.683, 5.31], [7.913, 2.562, 10.337], [3.286, 3.371, 14.247], [7.567, 8.204, 8.558], [1.594, 2.268, 6.084], [10.159, 4.002, 5.472], [4.715, 6.122, 5.581], [6.066, 3.047, 6.386], [3.599, 3.218, 12.623], [5.476, 8.508, 10.049], [0.318, 7.854, 7.992], [0.245, 6.421, 8.765], [3.776, 10.219, 11.298], [8.157, 9.908, 6.457], [1.543, 0.487, 13.369], [4.162, 3.597, 8.444], [9.927, 2.639, 12.11], [3.202, 7.143, 19.896], [7.372, 3.883, 5.862], [3.384, 2.216, 8.045], [7.768, 0.681, 8.599], [3.17, 9.232, 7.35], [5.41, 7.195, 6.591], [3.88, 3.928, 9.999], [6.973, 6.198, 10.144], [1.098, 9.642, 12.568], [5.585, 6.609, 8.106], [2.811, 0.039, 6.456], [5.762, 0.719, 10.037], [9.612, 7.793, 6.871], [8.996, 4.578, 7.747], [4.389, 8.449, 6.659], [5.712, 3.369, 7.958], [1.57, 4.124, 17.616], [4.223, 0.041, 23.261], [5.704, 4.459, 11.731], [5.695, 0.042, 21.876], [4.318, 0.958, 16.553], [2.93, 8.798, 23.634], [8.215, 7.04, 21.682], [6.029, 1.798, 16.444], [4.569, 10.113, 18.141], [8.815, 0.474, 16.307], [8.218, 3.541, 21.683], [9.763, 8.59, 19.154], [4.223, 3.541, 23.264], [6.807, 5.294, 22.168], [9.897, 9.343, 16.013], [1.147, 5.076, 15.679], [5.69, 7.042, 21.874], [0.124, 1.791, 23.684], [0.123, 8.792, 23.687], [0.82, 1.912, 17.958], [10.03, 3.043, 18.936], [8.305, 3.654, 19.437], [1.692, 1.812, 19.953], [9.538, 5.501, 19.365], [2.969, 0.042, 21.676], [5.371, 8.79, 23.689], [2.992, 1.915, 17.726], [9.475, 3.541, 23.264], [4.103, 7.494, 14.217], [1.556, 5.296, 22.162], [7.687, 4.108, 17.595], [1.869, 6.909, 18.862], [1.554, 4.792, 20.135], [1.56, 1.793, 22.161], [0.439, 7.044, 21.871], [0.1, 6.384, 17.127], [6.81, 1.791, 22.169], [4.274, 1.903, 19.995], [7.469, 1.778, 19.909], [6.001, 8.656, 18.08], [8.482, 7.132, 19.594], [5.695, 3.542, 21.877], [9.818, 4.46, 15.406], [1.559, 8.794, 22.16], [0.444, 0.043, 21.871], [0.121, 5.293, 23.687], [5.368, 5.293, 23.69], [1.587, 6.302, 14.274], [3.189, 3.536, 19.508], [9.473, 7.042, 23.264], [8.221, 0.035, 21.684], [3.868, 5.51, 20.149], [8.641, 7.122, 15.056], [10.407, 1.705, 16.115], [8.302, 0.003, 19.503], [2.967, 3.544, 21.68], [9.478, 0.039, 23.263], [8.181, 5.294, 23.638], [8.184, 1.794, 23.639], [0.914, 8.452, 17.691], [2.927, 5.298, 23.633], [7.062, 8.815, 19.982], [8.302, 4.709, 11.8], [6.808, 8.792, 22.167], [2.963, 7.051, 21.678], [0.442, 3.544, 21.872], [2.931, 1.794, 23.633], [4.22, 7.044, 23.262], [5.371, 1.791, 23.69], [3.146, 0.324, 19.54], [3.697, 1.911, 14.82], [8.181, 8.791, 23.64], [8.555, 5.623, 16.41], [6.91, 5.387, 20.024], [4.809, 4.301, 18.229], [2.762, 6.928, 13.144], [5.35, 5.629, 19.222], [0.101, 2.054, 13.93], [1.548, 10.295, 18.124], [7.428, 7.078, 17.886], [9.288, 8.592, 14.454], [7.411, 10.086, 17.663], [6.803, 5.419, 15.469], [8.555, 1.044, 14.242], [5.965, 0.652, 13.335], [2.777, 8.774, 20.071], [5.725, 3.892, 16.393], [6.482, 7.276, 14.502], [0.756, 5.377, 18.701], [9.596, 0.686, 18.215], [3.901, 0.424, 13.224], [7.655, 9.255, 14.0], [3.905, 9.921, 15.208]]}, "structure_after_r2SCAN": {"cell_angstrom": [10.5, 10.5, 29.0], "elements": "O Si Si Si O O O Si O O O Si Si O Si O Si Si Si O Si O O Si O O O Si Si O O O O O Si O O Si O O Si O O O O Si O O Si O O O O Si O Si O O O Si Si O O Si O O O O O O O O Hf O O Hf O O O O Hf O O Hf Hf O Hf O O O Hf O Hf O O O O O Hf O Hf O O O Hf O O Hf O O Hf Hf O O Hf O O O O Hf Hf O O O O Hf O Hf O O Hf O O O Hf O O O Hf O Hf O O Hf O O Al Al Lu O O Al O O O O O Lu Lu Al O Lu O O", "tags": "11100011111001000110111001011001110001011000001100101011000001110010000121212211121221122211111221212111221211112122221122111122221211222222112111111111111111111111", "positions_angstrom": [[3.316, 5.783, 11.885], [4.113, 4.459, 11.513], [6.388, 7.378, 9.284], [1.159, 3.825, 6.099], [6.919, 7.622, 6.114], [6.469, 1.469, 6.336], [10.134, 4.124, 9.995], [9.043, 3.481, 11.049], [1.973, 8.391, 12.16], [7.914, 0.286, 11.473], [2.399, 8.35, 16.174], [8.874, 3.632, 6.424], [10.361, 4.846, 8.599], [10.19, 9.321, 13.054], [3.841, 4.795, 5.902], [1.033, 4.197, 7.685], [7.846, 0.888, 7.013], [7.322, 1.077, 10.139], [4.71, 9.933, 10.062], [4.77, 3.497, 5.503], [6.953, 5.554, 11.575], [0.848, 10.509, 10.962], [3.867, 4.755, 14.962], [8.081, 8.376, 6.998], [1.217, 0.791, 8.335], [6.751, 6.826, 12.471], [1.856, 8.238, 7.516], [3.752, 8.559, 15.335], [0.712, 10.32, 9.451], [8.982, 2.022, 6.717], [10.392, 9.069, 8.968], [1.602, 3.57, 14.286], [5.172, 8.196, 16.115], [4.658, 7.51, 18.842], [2.26, 1.358, 7.233], [3.602, 4.779, 7.502], [3.718, 9.927, 8.726], [7.522, 0.353, 13.104], [2.317, 4.683, 5.31], [7.86, 2.604, 10.296], [3.218, 3.559, 14.152], [7.567, 8.204, 8.558], [1.594, 2.268, 6.084], [10.159, 4.002, 5.472], [4.715, 6.122, 5.581], [6.066, 3.047, 6.386], [3.605, 3.246, 12.553], [5.487, 8.488, 10.049], [0.318, 7.854, 7.992], [0.245, 6.421, 8.765], [3.814, 10.174, 11.332], [8.157, 9.908, 6.457], [1.709, 0.47, 13.271], [4.162, 3.597, 8.444], [9.909, 2.587, 12.014], [3.14, 7.287, 19.671], [7.372, 3.883, 5.862], [3.384, 2.216, 8.045], [7.768, 0.681, 8.599], [3.17, 9.232, 7.35], [5.41, 7.195, 6.591], [3.895, 3.925, 9.986], [7.015, 6.145, 10.067], [1.119, 9.69, 12.442], [5.585, 6.609, 8.106], [2.811, 0.039, 6.456], [5.74, 0.716, 10.01], [9.612, 7.793, 6.871], [8.996, 4.578, 7.747], [4.389, 8.449, 6.659], [5.712, 3.369, 7.958], [1.531, 4.254, 17.427], [4.165, 0.197, 23.04], [5.704, 4.524, 11.734], [5.637, 0.198, 21.655], [4.33, 1.097, 16.435], [2.872, 8.955, 23.412], [8.157, 7.197, 21.46], [6.039, 1.931, 16.329], [4.542, 10.248, 17.995], [8.788, 0.604, 16.168], [8.161, 3.698, 21.462], [9.711, 8.739, 18.948], [4.165, 3.698, 23.042], [6.749, 5.451, 21.946], [9.862, 9.442, 15.915], [1.06, 5.207, 15.506], [5.632, 7.199, 21.652], [0.066, 1.948, 23.463], [0.066, 8.949, 23.465], [0.778, 2.077, 17.775], [9.939, 3.225, 18.67], [8.226, 3.813, 19.218], [1.625, 1.974, 19.752], [9.474, 5.662, 19.142], [2.912, 0.199, 21.454], [5.313, 8.947, 23.468], [2.96, 2.05, 17.558], [9.417, 3.698, 23.043], [3.997, 7.718, 13.968], [1.499, 5.452, 21.941], [7.569, 4.257, 17.396], [1.837, 7.05, 18.61], [1.495, 4.966, 19.922], [1.502, 1.95, 21.939], [0.381, 7.201, 21.65], [0.052, 6.514, 16.921], [6.752, 1.948, 21.948], [4.216, 2.066, 19.796], [7.404, 1.937, 19.698], [5.952, 8.781, 17.866], [8.429, 7.295, 19.382], [5.637, 3.699, 21.656], [9.74, 4.569, 15.26], [1.501, 8.95, 21.938], [0.386, 0.2, 21.649], [0.064, 5.45, 23.465], [5.31, 5.449, 23.468], [1.487, 6.434, 14.108], [3.138, 3.697, 19.29], [9.415, 7.199, 23.042], [8.163, 0.192, 21.462], [3.823, 5.664, 19.94], [8.584, 7.246, 14.888], [10.425, 1.781, 15.938], [8.226, 0.161, 19.301], [2.91, 3.7, 21.458], [9.42, 0.196, 23.042], [8.123, 5.451, 23.416], [8.126, 1.95, 23.417], [0.864, 8.632, 17.477], [2.87, 5.454, 23.412], [6.996, 8.962, 19.77], [8.305, 4.704, 11.809], [6.75, 8.949, 21.946], [2.905, 7.208, 21.456], [0.384, 3.701, 21.65], [2.873, 1.951, 23.411], [4.162, 7.2, 23.041], [5.314, 1.948, 23.468], [3.089, 0.479, 19.34], [3.733, 2.178, 14.802], [8.123, 8.948, 23.418], [8.488, 5.746, 16.225], [6.841, 5.547, 19.805], [4.732, 4.466, 17.999], [2.672, 7.006, 12.967], [5.287, 5.788, 18.995], [0.193, 1.986, 13.787], [1.5, 10.458, 17.937], [7.369, 7.223, 17.67], [9.257, 8.715, 14.35], [7.368, 10.216, 17.457], [6.733, 5.555, 15.258], [8.593, 1.15, 14.121], [6.05, 0.933, 13.19], [2.695, 8.917, 19.852], [5.65, 4.028, 16.169], [6.423, 7.431, 14.332], [0.697, 5.534, 18.485], [9.553, 0.84, 18.057], [3.988, 0.802, 13.053], [7.614, 9.398, 13.916], [3.967, 10.148, 14.998]]}, "run_times": ["melt and quench of 2 cells with the learned potential PET-MAD, 64 runs (164 atoms): 1,995 to 9,779 s each on 4 vCPUs (AMD EPYC, Intel Xeon).", "r²SCAN relaxation, 128 runs (164 atoms): 112 to 1,323 s each on 16 vCPUs (AMD EPYC, Intel Xeon).", "HSE06 single point, 4 runs (164 atoms): 465 to 847 s each on 16 vCPUs (AMD EPYC, Intel Xeon)."]}